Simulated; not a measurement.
{"formula": "NiSbO4", "space_group": "Imma", "property": "band gap", "method": {"name": "HSE06, without phonons or spin–orbit coupling, but for the values that name the coupling", "program": "dft", "known_error": "In our tests on 44 magnetic insulators of 3d metals, HSE06 missed the measured gap, mostly an edge of absorption, by 0.7 eV on average, and was usually too wide."}, "notes": ["The least direct gap is taken within one spin.", "HSE06's band edges were sought on its k-mesh, at points where the ground state's bands lie at or near their edges, and where its own levels pointed to a narrower gap. So a place that symmetry doesn't fix is usually taken from those bands, and is only rough.", "That is with the moments along c, and is only an estimate, since a magnet's band edges may be other states in the two methods.", "Coordinates of k are in the reciprocal axes of the conventional cell.", "The remaining notes are on the crystal's structure and ground state.", "r²SCAN+U can choose the wrong magnetic order, or give one to a crystal that really has none."], "structure": {"cell": {"a": 5.614, "b": 6.069, "c": 8.761}, "sites": [["Ni", "4c", 0.25, 0.25, 0.25], ["Sb", "4a", 0, 0, 0], ["O", "8h", 0, 0.0415, 0.2285], ["O", "8i", 0.234, 0.25, 0.0035]], "relaxed_in": "r²SCAN+U (U = 2.4 eV on Ni)", "starting_structure": "a calculated one from the Alexandria database"}, "values": {"band_gap_eV": 2.31, "gap_type": "indirect", "valence_top_at": "Γ", "conduction_bottom_at": "near k = (0.46, 0.46, 0.56)", "least_direct_gap_eV": 2.65, "least_direct_gap_at": "near k = (0.5, 0.21, 0.49)", "band_gap_with_spin_orbit_eV": 2.31, "sizes_of_the_largest_moments_within_atomic_spheres_μB": {"Ni": 0.9}}, "ground_state": {"method": "r²SCAN+U", "program": "dft", "energy_above_hull_meV_per_atom": 216, "band_gap_eV": 0.76, "band_gap_with_spin_orbit_eV": 0.76, "magnetic_order": "ferromagnetic"}, "notes_on_the_results": {"notes": ["Both edges belong to the majority spin.", "Spin–orbit coupling doesn't change the gap in r²SCAN+U on this structure, and so is taken not to change HSE06's.", "The remaining notes are on the crystal's structure and ground state.", "Another structure of this formula, one from Alexandria in space group I4_1md, lies 149 meV per atom below the crystal."]}, "run_times": {"this_property": ["HSE06 single point with band energies (12 atoms, 48 k-points, bands at 5 k-points, spin-polarised): 34 s on 16 vCPUs (Intel Xeon)."]}}